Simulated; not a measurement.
{"formula": "HfTi3O8", "space_group": "P-1", "property": "Seebeck coefficient against doping and temperature", "of": {"carriers": "holes"}, "method": {"name": "Boltzmann equation at a constant relaxation time, on HSE06's bands with spin–orbit coupling, as our own script fitted them to its levels and r²SCAN's", "program": "The DFT code and BoltzTraP2 26.3.1", "known_error": "In our only tests with gaps over 1 eV in r²SCAN, on three oxides and TiCoSb, whose gaps reach 2.2 eV, it fell short of all 14 measured coefficients, typically by a third. Our checks add no k-points between the lines that a note describes, so a value can occasionally be off by several times what they show, above all where many bands cross near an edge, as in a supercell."}, "notes": ["Each mass is that of one parabolic band with as many holes and the same conductivity or Seebeck coefficient.", "The values without an axis are for grains of all orientations side by side. In so low a symmetry the axes are the conductivity's principal ones, which are found anew at each doping and temperature.", "While one sign of carrier conducts, the coefficient depends on how the relaxation time changes with energy, and not on its length. The second set of values has scattering in proportion to the density of states, which in doped crystals missed measurements by more, nearly always falling short, and sometimes had the wrong sign.", "Doping only moves the Fermi level in the static crystal's bands, which is crude at 10²¹ per cm³. Phonon drag and polarons are left out, and whether the crystal can be so doped or so heated isn't calculated.", "The remaining notes are on the crystal's structure and ground state.", "The gap in r²SCAN is typically 20 to 30% too narrow, by our tests."], "caution": "Some of these results are doubtful; see the notes after them.", "structure": {"cell": {"a": 4.891, "b": 5.16, "c": 9.853, "alpha": 91.16, "beta": 90.99, "gamma": 99.23}, "sites": [["Hf", "2i", 0.2148, 0.2923, 0.228], ["Ti", "2i", 0.2172, 0.2761, 0.7245], ["Ti", "2i", 0.2349, 0.7904, 0.5234], ["Ti", "2i", 0.2372, 0.7901, 0.0265], ["O", "2i", 0.0377, 0.0412, 0.3764], ["O", "2i", 0.0461, 0.0427, 0.8702], ["O", "2i", 0.0598, 0.5562, 0.3781], ["O", "2i", 0.0687, 0.5327, 0.881], ["O", "2i", 0.4231, 0.6312, 0.6524], ["O", "2i", 0.4411, 0.1368, 0.5934], ["O", "2i", 0.4409, 0.6567, 0.1605], ["O", "2i", 0.4441, 0.1448, 0.0863]], "relaxed_in": "r²SCAN", "starting_structure": "an ordered model of a disordered alloy, made by putting other elements into a structure from the Materials Project or the Crystallography Open Database and relaxing it with the learned potential PET-OMat"}, "values": {"net_doping_per_cm3": [1e+18, 1e+19, 1e+20, 1e+21], "seebeck_coefficient_microvolt_per_K": {"300 K": [644, 447, 262, 115], "600 K": [754, 556, 359, 173], "900 K": [799, 601, 403, 209]}, "seebeck_coefficient_with_scattering_by_density_of_states_microvolt_per_K": {"300 K": [546, 349, 162, 70], "600 K": [675, 477, 284, 126], "900 K": [741, 543, 346, 165]}, "seebeck_coefficient_by_axis_microvolt_per_K": {"best conducting": {"300 K": [606, 408, 223, 95], "600 K": [730, 532, 337, 165], "900 K": [790, 592, 395, 208]}, "second": {"300 K": [700, 502, 309, 125], "600 K": [774, 575, 377, 180], "900 K": [806, 608, 409, 209]}, "third": {"300 K": [711, 514, 323, 137], "600 K": [776, 578, 379, 178], "900 K": [806, 608, 409, 210]}}, "conductivity_over_relaxation_time_1e18_per_ohm_m_s": {"300 K": [0.016, 0.16, 1.5, 12], "600 K": [0.012, 0.12, 1.2, 11], "900 K": [0.011, 0.11, 1.0, 9.9]}, "conductivity_over_relaxation_time_by_axis_1e18_per_ohm_m_s": {"best conducting": {"300 K": [0.029, 0.29, 2.5, 15], "600 K": [0.017, 0.17, 1.7, 14], "900 K": [0.014, 0.14, 1.3, 12]}, "second": {"300 K": [0.012, 0.12, 1.2, 13], "600 K": [0.012, 0.12, 1.2, 12], "900 K": [0.011, 0.11, 1.1, 11]}, "third": {"300 K": [0.0066, 0.067, 0.69, 8.2], "600 K": [0.0074, 0.074, 0.74, 7.5], "900 K": [0.0068, 0.068, 0.68, 6.6]}}, "fermi_level_below_the_valence_band_top_eV": {"300 K": [-0.12, -0.06, 0.0, 0.09], "600 K": [-0.32, -0.2, -0.08, 0.06], "900 K": [-0.54, -0.36, -0.18, 0.02]}, "conductivity_mass_in_electron_masses": {"300 K": [1.8, 1.8, 1.9, 2.3], "600 K": [2.3, 2.3, 2.3, 2.5], "900 K": [2.7, 2.7, 2.7, 2.8]}, "seebeck_mass_in_electron_masses": {"300 K": [3.2, 3.2, 3.5, 4.3], "600 K": [3.8, 3.8, 3.8, 3.8], "900 K": [3.6, 3.6, 3.5, 3.5]}, "highest_power_factor_over_relaxation_time_1e10_W_per_m_K2_s": {"300 K": 17, "600 K": 33, "900 K": 43}, "doping_at_that_power_factor_per_cm3": {"300 K": 7e+20, "600 K": 1e+21, "900 K": 1e+21}, "seebeck_coefficient_at_that_power_factor_microvolt_per_K": {"300 K": 134, "600 K": 173, "900 K": 209}, "gap_of_these_bands_eV": 4.06}, "ground_state": {"method": "r²SCAN", "program": "dft", "energy_above_hull_meV_per_atom": 50, "magnetic_order": "none"}, "notes_on_the_results": {"notes": ["The bands are r²SCAN's, corrected by a fit to HSE06's own levels at 40 k-points. Near the edges the fit misses a point that is left out of it by about 4 meV, on average.", "The bands have a gap of 4.06 eV, against a gap of 2.87 eV in r²SCAN with spin–orbit coupling.", "Within 0.3 eV of their top, the valence bands have maxima at Γ (one valley), at Γ (one valley, 0.06 eV lower) and at the zone-boundary point k = (0, 0, 0.5) (one valley, 0.17 eV lower). Here k is in the reciprocal axes of the conventional cell. Valleys with a barrier of under 15 meV between them count as one. Where two bands cross, the interpolation can make the crossing look like a valley.", "The sums count the calculated bands' states within 1.2 eV of the band edges, with BoltzTraP2's limit on the Fermi function's argument (fd._FD_XMAX) set to 60. For the second set, our script finds the mean squared velocity at each energy in bins of 0.005 meV, on up to eight randomly shifted k-meshes.", "BoltzTraP2 interpolated the bands from 2,436 k-points that symmetry leaves distinct, and misses further points near the edges by about 2 meV. The crystal's lattice planes lie up to 9.8 Å apart, so each k-point near a band edge was put on a line of 16 across the zone, at right angles to those planes. As a check, the sums were repeated with lines of half as many, and with a Fourier series that is smoother from one line to the next, each time with other random shifts. That changes the given tables of Seebeck coefficients and conductivities by 1% or less, with a coefficient's size taken as at least 86 μV/K and at most 500.", "The highest power factor is sought among the dopings of 10¹⁷ to 10²¹ per cm³ that give the coefficient the carriers' own sign, and leave the Fermi level within 0.5 eV of the gap. At 600 and 900 K it is still rising at one of those limits."]}, "run_times": {"this_property": ["r²SCAN+SOC single point with band energies, 42 runs (24 atoms, 40 k-points): from 17 s (bands at 5 k-points) to 7.4 min (bands at 66 k-points) on 16 vCPUs, summing to 67 min.", "Gaussian-process model of a hybrid's correction to the bands, 3 runs: 4 to 6 s each on 4 vCPUs (AMD EPYC), summing to 15 s.", "HSE06+SOC single point with band energies, 4 runs (24 atoms, 16 k-points, light settings): from 89 s (bands at 6 k-points) to 1.9 min (bands at 9 k-points) on 32 vCPUs (AMD EPYC), summing to 6.8 min.", "BoltzTraP2, band interpolation and Boltzmann transport, 3 runs (24 atoms, 23 bands): from 38 s (1,220 irreducible k-points) to 84 s (2,436 irreducible k-points) on 4 vCPUs (AMD EPYC), summing to 3.2 min.", "BoltzTraP2, band interpolation and search for valleys (24 atoms, 23 bands, 468 irreducible k-points): 5 s on 4 vCPUs (AMD EPYC).", "Together these used 22 vCPU-hours."]}}